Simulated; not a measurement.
{"formula": "Cr2VS4", "space_group": "C2/m", "property": "lattice thermal conductivity", "of": {"temperature_K": 300}, "method": {"name": "the phonons' Boltzmann equation with three-phonon, four-phonon and isotope scattering but none by spins, and wave-like tunnelling between branches, on forces from r²SCAN", "program": "The DFT code, phono3py 4.13 and FourPhonon 1.3, with our own scripts for the force constants", "known_error": "In our test of r²SCAN near 300 K on 44 crystals that are bonded in three dimensions, it lay typically 13% above single crystals' measured values and 50% above polycrystals', and one in ten was off by a factor of 2. None of those was a metal or a magnet, or held hydrogen."}, "notes": ["The conductivity is a mean over directions, for the perfect lattice as it is at 0 K, whether or not that survives to this temperature.", "The force constants were fitted to the forces in 100 randomly displaced supercells, with Born charges found by perturbation theory with PBEsol+U, on the crystal as relaxed in that, with a U of 2.8 eV on Cr and 2.4 eV on V.", "The strongest bonds set the cubic forces' share, which says little of a loosely held atom.", "The carriers' medians are weighted by the heat that each mode carries, and that of the free path needn't be the product of the other two. These medians follow whichever modes still carry the heat, so more scattering can raise them.", "Branches are counted from the lowest at each wavevector.", "The phonons' mesh has 1,530 wavevectors, and a listed mode's share of the heat is that of all its equivalent wavevectors together. The modes nearest Γ also stand for the longer waves that the mesh misses, so their shares, and those of the lowest frequencies, depend on the mesh.", "Tunnelling between branches is in the conductivity, and is left out of the shares of the heat and of the medians.", "The grains' walls are taken to scatter every phonon. The values by axis within one grain include tunnelling.", "The crystal is taken as perfectly ordered, and any mixing of its elements on one kind of site, as in a solid solution, would usually lower the conductivity, and greatly if their masses differ widely.", "An element's sites are numbered in the order in which the structure lists them.", "The heat capacity and the diffusivity too are the vibrations' alone.", "Wavevectors q are in the reciprocal axes of the conventional cell.", "The remaining notes are on the crystal's structure and ground state.", "r²SCAN can choose the wrong magnetic order, or give one to a crystal that really has none."], "caution": "The crystal's structure or ground state is in some doubt; see the notes after the results.", "values": {"conductivity_W_per_m_K": 14, "conductivity_by_axis_W_per_m_K": {"a": 11, "b": 17, "c": 14}, "principal_conductivities_W_per_m_K": [11, 15, 17], "isotopically_pure_conductivity_W_per_m_K": 14, "conductivity_in_100_nm_grains_W_per_m_K": 8.1, "conductivity_by_axis_within_one_100_nm_grain_W_per_m_K": {"a": 6.2, "b": 10, "c": 7.8}, "frequency_below_which_heat_is_carried_in_100_nm_grains_cm-1": {"50%": 103, "90%": 186}, "percent_of_heat_by_the_lowest_three_branches_in_100_nm_grains": 77, "lattice_thermal_diffusivity_mm2_per_s": 6.6, "isochoric_heat_capacity_MJ_per_m3_K": 2.17, "heat_carriers": {"median_free_path_nm": 66, "median_speed_km_per_s": 3.5, "median_lifetime_ps": 18, "percent_of_heat_capacity_that_carries_half_the_heat": 1.4}, "frequency_below_which_heat_is_carried_cm-1": {"50%": 80, "90%": 164}, "percent_of_heat_by_frequency_cm-1": {"0 to 40": 16, "40 to 60": 17, "60 to 80": 17, "80 to 100": 15, "100 to 120": 11, "120 to 140": 8, "140 to 160": 5, "160 to 180": 4, "180 to 200": 3, "over 200": 4}, "percent_of_heat_by_branch": {"1": 33, "2": 23, "3": 30, "4": 3, "5": 3, "6": 2, "7 to 21": 6}, "modes_that_carry_the_most_heat": [{"branch": 1, "at": "q = (1/5, 1/17, 0)", "equivalent_wavevectors": 4, "frequency_cm-1": 27, "speed_km_per_s": 3.4, "lifetime_ps": 220, "percent_of_heat": 2.4}, {"branch": 3, "at": "q = (1/5, 0, 0)", "equivalent_wavevectors": 2, "frequency_cm-1": 33, "speed_km_per_s": 5.7, "lifetime_ps": 120, "percent_of_heat": 2.2}, {"branch": 3, "at": "q = (0, 0, 1/9)", "equivalent_wavevectors": 2, "frequency_cm-1": 45, "speed_km_per_s": 6.4, "lifetime_ps": 81, "percent_of_heat": 2.0}, {"branch": 3, "at": "q = (0, 1/17, 0)", "equivalent_wavevectors": 2, "frequency_cm-1": 35, "speed_km_per_s": 6.0, "lifetime_ps": 86, "percent_of_heat": 1.8}, {"branch": 3, "at": "q = (1/5, 1/17, −1/9)", "equivalent_wavevectors": 4, "frequency_cm-1": 55, "speed_km_per_s": 6.0, "lifetime_ps": 41, "percent_of_heat": 1.5}, {"branch": 3, "at": "q = (1/5, 0, −1/9)", "equivalent_wavevectors": 2, "frequency_cm-1": 44, "speed_km_per_s": 6.4, "lifetime_ps": 54, "percent_of_heat": 1.4}, {"branch": 3, "at": "q = (0, 1/17, 1/9)", "equivalent_wavevectors": 4, "frequency_cm-1": 58, "speed_km_per_s": 6.3, "lifetime_ps": 34, "percent_of_heat": 1.4}, {"branch": 1, "at": "q = (0, 1/17, 0)", "equivalent_wavevectors": 2, "frequency_cm-1": 21, "speed_km_per_s": 3.7, "lifetime_ps": 150, "percent_of_heat": 1.1}], "heat_capacity_weighted_anharmonic_linewidth_percent_of_frequency": 0.61, "cubic_forces_at_classical_thermal_displacements_percent_of_harmonic": 16, "four_phonon_percent_of_heat_carrying_phonons_scattering": 4, "tunnelling_percent_of_conductivity": 1}, "structure": {"cell": {"a": 12.825, "b": 3.415, "c": 6.045, "beta": 117.54}, "sites": [["Cr", "4i", 0.2569, 0, 0.2724], ["V", "2a", 0, 0, 0], ["S", "4i", 0.128, 0, 0.4556], ["S", "4i", 0.3661, 0, 0.0309]], "relaxed_in": "r²SCAN", "starting_structure": "a calculated one from the Alexandria database"}, "ground_state": {"method": "r²SCAN", "program": "dft", "energy_above_hull_meV_per_atom": 0, "magnetic_order": "antiferromagnetic"}, "notes_on_the_results": {"notes": ["The direction of the lowest principal value lies 1° from a.", "The forces are those of the antiferromagnetic state that was calculated, at 0 K. Its spins then have less symmetry than the crystal, so the fit averages the force constants over their domains, and misses the harmonic forces by 4.7%. Heat that the spins carry is left out, and so is their scattering of phonons. That scattering would lower the lattice's part, above all where the spins are disordered. In our test at 300 K, MnF₂, MnO and MnTe, and NiO and Fe₂O₃ with a U, came out at 0.7 to 1.4 times their measured conductivities, but Cr₂O₃ at 3.4 times.", "The conductivity would be 5% higher without four-phonon scattering, and unchanged in the relaxation-time approximation.", "Our own correction for the longest sound waves, which phono3py's mesh samples poorly, gives 10% of the conductivity.", "By the fitted force constants, the lowest optical mode at Γ is 162 cm⁻¹, moving the atoms mostly along b, with 64% of its kinetic energy on Cr and 36% on S (33% on S1); and the lowest mode of the waves that double the cell, at q = (1, 0, 1/2), is 71 cm⁻¹, with 44% of its kinetic energy on S (29% on S1 and 15% on S2), 39% on Cr and 18% on V. A mode can be low because its atoms are heavy, so these shares needn't show which atom is held most loosely.", "A separate calculation of its harmonic spectrum, by frozen waves, found no imaginary mode at its own wavevectors.", "The remaining notes are on the crystal's structure and ground state.", "Learned potentials relaxed some other structures of this formula and put them higher, and DFT didn't calculate them, so one may still be lower.", "In its magnetic order, a distortion strains the crystal by up to 0.3% and shifts atoms by up to 0.04 Å, which is averaged out in the structure that is given.", "Without a U, the gap in r²SCAN of a compound with moments on an open d shell can be several times too narrow."]}, "run_times": {"this_property": ["Drawing of randomly displaced supercells: 1 s on 4 vCPUs (AMD EPYC).", "r²SCAN single point, 104 runs (spin-polarised): from 14 s (42 atoms, 2×2×2 k-mesh) to 73 s (70 atoms, 16 k-points) on 16 vCPUs, summing to 50 min.", "PBEsol+U single point (14 atoms, 48 k-points, spin-polarised): 17 s on 4 vCPUs (AMD EPYC).", "PBEsol+U single point, 2 runs (14 atoms, spin-polarised): 13 s (180 k-points) and 14 s (192 k-points) on 16 vCPUs (AMD EPYC).", "PBEsol+U relaxation (14 atoms, 100 k-points, spin-polarised, 5 steps): 14 s on 16 vCPUs (AMD EPYC).", "PBEsol+U single point with band energies, 2 runs (14 atoms, 180 k-points, spin-polarised): 12 s (bands at 22 k-points) and 27 s (bands at 260 k-points) on 16 vCPUs (AMD EPYC).", "PBEsol+U DFPT permittivity and Born charges with their ground state (14 atoms, 180 k-points, further k-points of its own for the field's response, spin-polarised): 2.3 min on 16 vCPUs (AMD EPYC).", "phono3py and FourPhonon, phonon Boltzmann transport with three-phonon scattering and randomly sampled four-phonon processes, after a fit of force constants to given forces (7 atoms, 1,530 three-phonon q-points): 7.2 min on 16 vCPUs (AMD EPYC).", "Together these used 16 vCPU-hours."]}}